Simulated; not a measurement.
{"formula": "Ca3UZr2N6", "space_group": "C2/m", "property": "Bader charges", "method": {"name": "r²SCAN, with Bader's analysis of the density", "program": "our DFT code", "known_error": "In our tests on over 100 crystals, our DFT code's and VASP's mean charges of an element differed by 0.01 e in the median, and by about 0.3 e at most, in perchlorates, where our DFT code's match a calculation with all the electrons."}, "notes": ["A Bader charge is not an oxidation state: in a salt it's usually smaller, and in an alloy it also counts how the atoms share the space.", "Our own script averages the atoms' charges, and gives any maximum of the density on a bond between two like atoms of a non-metal or metalloid to those atoms.", "Electrons between the atoms, as in an electride, count as an atom's unless the density has a maximum there.", "The values leave out spin–orbit coupling.", "The remaining notes are on the crystal's structure and ground state.", "A partly filled 5f shell has several states in r²SCAN, and a calculation can end in one that is up to 0.1 eV per atom above the lowest, with another gap and another ranking of the magnetic orders. In our tests, r²SCAN's volumes for metals with moments on uranium ran from 4% too small to 7% too large. In our tests against measurement, r²SCAN bound U₂N₃ too strongly, by 0.12 to 0.15 eV per atom, though it had UN's formation energy right.", "DFT can miss strong correlation in the 5f bands of uranium, so the real states at the Fermi level may be quite different.", "r²SCAN can give a metal moments that are too large, or that the real one lacks, and can choose the wrong order."], "caution": "The crystal's structure or ground state is in some doubt; see the notes after the results.", "values": {"mean_charges_e": {"Ca": 1.41, "U": 2.26, "Zr": 2.22, "N": -1.82}, "mean_basin_volumes_Å3": {"Ca": 12.0, "U": 15.9, "Zr": 11.5, "N": 15.0}}, "structure": {"cell": {"a": 5.829, "b": 10.093, "c": 5.937, "beta": 109.1}, "sites": [["Ca", "2a", 0, 0, 0], ["Ca", "4g", 0, 0.3312, 0], ["U", "2d", 0, 0.5, 0.5], ["Zr", "4h", 0, 0.1664, 0.5], ["N", "4i", 0.239, 0, 0.7134], ["N", "8j", 0.2374, 0.3338, 0.7146]], "relaxed_in": "r²SCAN", "starting_structure": "a calculated one from the Alexandria database"}, "ground_state": {"method": "r²SCAN", "program": "our DFT code", "energy_above_hull_meV_per_atom": 0, "magnetic_order": "ferromagnetic", "kind_of_order_is_decided_in_this_method": false}, "notes_on_the_results": {"notes": ["The remaining notes are on the crystal's structure and ground state.", "The ground state's moments on uranium are the spins alone, without the orbital moments that spin–orbit coupling brings. The real moments on uranium, and their order, may be quite different, and in many such metals they vanish.", "The magnetic order is undecided, since the lowest states are too close to rank with confidence."]}, "run_times": {"this_property": ["Our DFT code, r²SCAN single point with Bader charges (12 atoms, 720 k-points, spin-polarised): 38 s on 16 vCPUs (AMD EPYC)."]}}